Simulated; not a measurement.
{"formula": "K2CuSb", "space_group": "Cmcm", "property": "infrared spectrum", "method": {"name": "r²SCAN+rVV10, from the harmonic vibrations at Γ and the Born charges, with the response to a field in r²SCAN", "program": "dft", "known_error": "In our tests of r²SCAN on 200 measured infrared and Raman lines of 41 crystals, half of the frequencies were within 1.6% and nine in ten within 7%, soft ones worst, but no intensity was compared with a measurement."}, "notes": ["By symmetry, the optical modes are 3Ag + 3B1g + B2g + 2B3g, seen in Raman spectra alone; 3B1u + 4B2u + 3B3u, seen in infrared spectra alone; and 2Au, seen in neither.", "Only a few kinds of bond are examined in naming a mode's motion, so it may also stretch others.", "The lines are at their harmonic, transverse frequencies, and a negative one is imaginary. Stability away from Γ wasn't calculated. Intensities are areas, averaged over directions and for a mole of the formula as it's written. A relative one has the largest as 100, and is null where symmetry forbids the line. Brackets give the direction of the field that is absorbed. Only the main shares of the kinetic energy are given.", "The values leave out spin–orbit coupling.", "The remaining notes are on the crystal's structure and ground state.", "The gap in r²SCAN+rVV10 is typically 20 to 30% too narrow, by our tests."], "caution": "Some of these results are doubtful; see the notes after them.", "structure": {"cell": {"a": 10.451, "b": 7.86, "c": 6.164}, "sites": [["K", "8g", 0.168, 0.3445, 0.25], ["Cu", "4a", 0, 0, 0], ["Sb", "4c", 0, 0.7506, 0.25]], "relaxed_in": "r²SCAN+rVV10", "starting_structure": "a calculated one from the Materials Project"}, "values": {"infrared_active_lines": 10, "strongest_line_cm-1": 85, "its_intensity_km_per_mol": 84.5, "total_intensity_km_per_mol": 329, "highest_polar_longitudinal_frequency_cm-1": 253, "lines": [{"frequency_cm-1": -15, "symmetry": "B2u (∥ b)", "relative_intensity": 5, "raman_active": false, "kinetic_energy": "Cu 83%"}, {"frequency_cm-1": 60, "symmetry": "B1g", "relative_intensity": null, "raman_active": true, "kinetic_energy": "Sb 70%, K 30%"}, {"frequency_cm-1": 77, "symmetry": "B3u (∥ a)", "relative_intensity": 12, "raman_active": false, "kinetic_energy": "Cu 71%, K 17%"}, {"frequency_cm-1": 78, "symmetry": "B1g", "relative_intensity": null, "raman_active": true, "kinetic_energy": "K 88%"}, {"frequency_cm-1": 79, "symmetry": "Au", "relative_intensity": null, "raman_active": false, "kinetic_energy": "Cu 99%"}, {"frequency_cm-1": 84, "symmetry": "Ag", "relative_intensity": null, "raman_active": true, "kinetic_energy": "K 100%"}, {"frequency_cm-1": 85, "symmetry": "B2u (∥ b)", "relative_intensity": 100, "raman_active": false, "kinetic_energy": "K 68%, Cu 18%"}, {"frequency_cm-1": 89, "symmetry": "B1u (∥ c)", "relative_intensity": 1, "raman_active": false, "kinetic_energy": "Cu 86%"}, {"frequency_cm-1": 96, "symmetry": "B1u (∥ c)", "relative_intensity": 70, "raman_active": false, "kinetic_energy": "K 69%, Sb 21%"}, {"frequency_cm-1": 98, "symmetry": "Au", "relative_intensity": null, "raman_active": false, "kinetic_energy": "K 99%"}, {"frequency_cm-1": 104, "symmetry": "B2g", "relative_intensity": null, "raman_active": true, "kinetic_energy": "K 100%"}, {"frequency_cm-1": 104, "symmetry": "B3u (∥ a)", "relative_intensity": 35, "raman_active": false, "kinetic_energy": "K 92%"}, {"frequency_cm-1": 111, "symmetry": "B3g", "relative_intensity": null, "raman_active": true, "kinetic_energy": "Sb 64%, K 36%"}, {"frequency_cm-1": 120, "symmetry": "B1g", "relative_intensity": null, "raman_active": true, "kinetic_energy": "K 82%, Sb 18%"}, {"frequency_cm-1": 124, "symmetry": "B3u (∥ a)", "relative_intensity": 58, "raman_active": false, "kinetic_energy": "K 61%, Sb 37%"}, {"frequency_cm-1": 127, "symmetry": "B2u (∥ b)", "relative_intensity": 0, "raman_active": false, "kinetic_energy": "K 98%"}, {"frequency_cm-1": 131, "symmetry": "Ag", "relative_intensity": null, "raman_active": true, "kinetic_energy": "K 61%, Sb 39%"}, {"frequency_cm-1": 145, "symmetry": "B3g", "relative_intensity": null, "raman_active": true, "kinetic_energy": "K 64%, Sb 36%"}, {"frequency_cm-1": 155, "symmetry": "Ag", "relative_intensity": null, "raman_active": true, "kinetic_energy": "Sb 60%, K 40%"}, {"frequency_cm-1": 228, "symmetry": "B1u (∥ c)", "relative_intensity": 66, "raman_active": false, "kinetic_energy": "Cu 79%, Sb 20%", "motion": "stretches Cu–Sb"}, {"frequency_cm-1": 248, "symmetry": "B2u (∥ b)", "relative_intensity": 43, "raman_active": false, "kinetic_energy": "Cu 74%, Sb 26%", "motion": "stretches Cu–Sb"}]}, "ground_state": {"method": "r²SCAN+rVV10", "program": "dft", "energy_above_hull_meV_per_atom": 30, "magnetic_order": "none"}, "notes_on_the_results": {"notes": ["The Born charges, as means over directions and each element's atoms, are 1.06 for K, 0.00 for Cu and −2.13 for Sb. A line's dipole needn't follow from the mean Born charges, since their principal values run from −0.70 to 1.34 for Cu and from −2.55 to −1.52 for Sb.", "The lowest vibration at Γ, at 15i cm⁻¹, is too near zero to tell whether the crystal would distort."]}, "run_times": {"this_property": ["r²SCAN+rVV10 finite-difference Γ-point phonons with their ground state, 2 runs (8 atoms): 41 s (105 k-points) and 2.0 min (360 k-points) on 16 vCPUs (AMD EPYC).", "r²SCAN DFPT permittivity and Born charges with their ground state (8 atoms, 105 k-points, further k-points of its own for the field's response): 24 s on 16 vCPUs (AMD EPYC).", "Together these used 50 vCPU-minutes."]}}